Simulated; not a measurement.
{"formula": "ZrTiBi", "space_group": "Cmcm", "property": "orbital make-up of the electronic states", "method": {"name": "r²SCAN, with Löwdin's projections of the states", "program": "our DFT code", "known_error": "In our tests on 61 crystals, our DFT code and VASP agreed within 0.05 eV on a centre and 1 point on a share nine times in ten, but another choice of orbitals often changes a share by 10 to 60% of itself, and typically moves a centre by 0.1 eV, or by 0.3 for an early metal's d and 0.7 for a metal's p."}, "notes": ["Our DFT code projects the states on free atoms' orbitals, made orthogonal by Löwdin's method, and our own script averages over energy, so counts and shares are approximate.", "A shell's centre is the mean energy of the middle 80% of its filled states, over all its element's atoms, and its marks are the means around their 10% and 90% points. Its count includes its share of the bonds, so a formally empty shell has one too.", "Energies are from the Fermi level, and states are counted down to −17 eV. A shell may have gaps between its marks, so its centre is a mean and needn't be a level. Weight in a distant band can pull a mark far out, and the centre too.", "Densities of states are of both spins, and are converged to about 5%, except beside narrow peaks and in dips. Those at the Fermi level are averaged over about 0.1 eV, so beside a steep edge they take in its tail.", "The rest of the states lies in shells that aren't named, such as most elements' outer s, or in no orbital, as between the atoms. Most metals' empty p shells aren't projected on, so their neighbours' counts and shares take in part of that weight.", "These states are calculated without spin–orbit coupling, which would split Bi 6p.", "The remaining notes are on the crystal's structure and ground state.", "r²SCAN can give a metal moments that are too large, or that the real one lacks, and can choose the wrong order."], "caution": "The crystal's structure or ground state is in some doubt; see the notes after the results.", "structure": {"cell": {"a": 3.819, "b": 14.129, "c": 4.785}, "sites": [["Zr", "4c", 0, 0.076, 0.25], ["Ti", "4c", 0, 0.7411, 0.25], ["Bi", "4c", 0, 0.3966, 0.25]], "relaxed_in": "r²SCAN", "starting_structure": "a calculated one from the Alexandria database"}, "values": {"filled_shells": {"Zr 4d": {"electrons_per_atom": 3.3, "centre_eV": -1.82, "lower_mark_eV": -5.5, "upper_mark_eV": -0.3}, "Ti 3d": {"electrons_per_atom": 2.9, "centre_eV": -1.27, "lower_mark_eV": -3.6, "upper_mark_eV": -0.3}, "Bi 6s": {"electrons_per_atom": 1.6, "centre_eV": -11.85, "lower_mark_eV": -12.5, "upper_mark_eV": -9.5}, "Bi 6p": {"electrons_per_atom": 3.6, "centre_eV": -3.67, "lower_mark_eV": -5.3, "upper_mark_eV": -1.7}}, "states_at_the_fermi_level_per_eV_per_atom": 0.52, "mean_states_per_eV_per_atom_in_ranges_from_the_fermi_level": {"−1.5 to 0 eV": 1.01, "−0.3 to 0 eV": 0.84, "0 to 0.3 eV": 0.61, "0 to 1.5 eV": 0.96}, "shares_at_the_fermi_level_percent": {"Ti 3d": 43, "Zr 4d": 43, "Bi 6p": 6, "Bi 6s": 1, "the rest": 8}, "states_at_the_fermi_level_per_eV_per_atom_of_its_element": {"Zr 4d": 0.67, "Ti 3d": 0.67, "Bi 6s": 0.017, "Bi 6p": 0.09}}, "ground_state": {"method": "r²SCAN", "program": "our DFT code", "energy_above_hull_meV_per_atom": 113, "magnetic_order": "ferromagnetic"}, "notes_on_the_results": {"notes": ["Within 1.5 eV of the Fermi level the density of states, per eV and atom and averaged over about 0.1 eV, is highest (1.35) at the upper end of that range. Within 1.5 eV of the Fermi level it is lowest (0.49) at +0.05 eV.", "The remaining notes are on the crystal's structure and ground state.", "Another structure of this formula, one built by analogy with a form of ZrTiAs, in space group I4/mmm, lies 103 meV per atom below the crystal."]}, "run_times": {"this_property": ["Our DFT code, r²SCAN single point with density of states (6 atoms, 800 k-points, 4,536-point k-mesh for the density of states, spin-polarised): 44 s on 16 vCPUs (AMD EPYC)."]}}